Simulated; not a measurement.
{"formula": "Al2Si2O7", "space_group": "C2/c", "property": "Seebeck coefficient against doping and temperature", "of": {"carriers": "electrons"}, "method": {"name": "Boltzmann equation at a constant relaxation time, on r²SCAN's bands with spin–orbit coupling", "program": "The DFT code and BoltzTraP2 26.3.1"}, "notes": ["BoltzTraP2 interpolated the bands from 157 k-points that symmetry leaves distinct, and misses further points near the edges by about 2 meV.", "Each mass is that of one parabolic band with as many electrons and the same conductivity or Seebeck coefficient.", "The values without an axis are for grains of all orientations side by side. In so low a symmetry the axes are the conductivity's principal ones, which are found anew at each doping and temperature.", "While one sign of carrier conducts, the coefficient depends on how the relaxation time changes with energy, and not on its length. The second set of values has scattering in proportion to the density of states, which in doped crystals missed measurements by more, nearly always falling short, and sometimes had the wrong sign.", "The highest power factor is sought among the dopings of 10¹⁷ to 10²¹ per cm³ that give the coefficient the carriers' own sign, and leave the Fermi level within 0.5 eV of the gap.", "Doping only moves the Fermi level in the static crystal's bands, which is crude at 10²¹ per cm³. Phonon drag and polarons are left out, and whether the crystal can be so doped or so heated isn't calculated.", "The remaining notes are on the crystal's structure and ground state.", "The gap in r²SCAN is typically 20 to 30% too narrow, by our tests."], "caution": "Some of these results are doubtful; see the notes after them.", "structure": {"cell": {"a": 6.91, "b": 7.656, "c": 9.4, "beta": 111.5}, "sites": [["Al", "8f", 0.1753, 0.0743, 0.4782], ["Si", "8f", 0.2386, 0.2533, 0.7953], ["O", "4e", 0, 0.6817, 0.25], ["O", "8f", 0.1078, 0.0901, 0.1055], ["O", "8f", 0.2144, 0.4209, 0.106], ["O", "8f", 0.2192, 0.2685, 0.366]], "relaxed_in": "r²SCAN", "starting_structure": "a calculated one from the Materials Project"}, "values": {"net_doping_per_cm3": [1e+18, 1e+19, 1e+20, 1e+21], "seebeck_coefficient_microvolt_per_K": {"300 K": [-388, -198, -61, null], "600 K": [-478, -282, -112, null], "900 K": [-531, -334, -153, null]}, "seebeck_coefficient_with_scattering_by_density_of_states_microvolt_per_K": {"300 K": [-339, -157, -39, null], "600 K": [-430, -237, -78, null], "900 K": [-482, -286, -112, null]}, "seebeck_coefficient_by_axis_microvolt_per_K": {"best conducting": {"300 K": [-388, -198, -61, null], "600 K": [-478, -283, -113, null], "900 K": [-531, -335, -153, null]}, "second": {"300 K": [-388, -198, -61, null], "600 K": [-478, -282, -112, null], "900 K": [-531, -334, -153, null]}, "third": {"300 K": [-388, -198, -60, null], "600 K": [-477, -282, -112, null], "900 K": [-530, -334, -152, null]}}, "conductivity_over_relaxation_time_1e18_per_ohm_m_s": {"300 K": [0.063, 0.63, 6.1, null], "600 K": [0.062, 0.62, 6.0, null], "900 K": [0.061, 0.6, 5.9, null]}, "conductivity_over_relaxation_time_by_axis_1e18_per_ohm_m_s": {"best conducting": {"300 K": [0.064, 0.64, 6.1, null], "600 K": [0.063, 0.62, 6.1, null], "900 K": [0.061, 0.61, 6.0, null]}, "second": {"300 K": [0.063, 0.63, 6.1, null], "600 K": [0.062, 0.62, 6.0, null], "900 K": [0.06, 0.6, 5.9, null]}, "third": {"300 K": [0.063, 0.63, 6.0, null], "600 K": [0.061, 0.61, 5.9, null], "900 K": [0.06, 0.6, 5.8, null]}}, "fermi_level_above_the_conduction_band_bottom_eV": {"300 K": [-0.05, 0.02, 0.17, null], "600 K": [-0.16, -0.03, 0.16, null], "900 K": [-0.28, -0.1, 0.14, null]}, "conductivity_mass_in_electron_masses": {"300 K": [0.44, 0.45, 0.46, null], "600 K": [0.45, 0.46, 0.47, null], "900 K": [0.46, 0.47, 0.48, null]}, "seebeck_mass_in_electron_masses": {"300 K": [0.44, 0.44, 0.44, null], "600 K": [0.44, 0.44, 0.45, null], "900 K": [0.45, 0.45, 0.45, null]}, "highest_power_factor_over_relaxation_time_1e10_W_per_m_K2_s": {"300 K": 2.8, "600 K": 7.7, "900 K": 14}, "doping_at_that_power_factor_per_cm3": {"300 K": 3e+19, "600 K": 7e+19, "900 K": 1e+20}, "seebeck_coefficient_at_that_power_factor_microvolt_per_K": {"300 K": -130, "600 K": -131, "900 K": -132}, "gap_of_these_bands_eV": 6.07}, "ground_state": {"method": "r²SCAN", "program": "dft", "energy_above_hull_meV_per_atom": 8, "magnetic_order": "none"}, "notes_on_the_results": {"notes": ["The bands have a gap of 6.07 eV, against a gap of 6.07 eV without spin–orbit coupling.", "Within 0.3 eV of their bottom, the conduction bands have minima at Γ (one valley).", "A null Seebeck coefficient at one doping is where the Fermi level would lie over 0.5 eV beyond the gap, which wasn't calculated."], "on_the_method": {"known_error": "In our only tests with gaps over 1 eV in r²SCAN, on three oxides and TiCoSb, whose gaps reach 2.2 eV, it fell short of all 14 measured coefficients, typically by a third."}}, "run_times": {"this_property": ["r²SCAN+SOC single point with band energies, 3 runs (22 atoms, 45 k-points): from 22 s (bands at 42 k-points) to 31 s (bands at 84 k-points) on 16 vCPUs (AMD EPYC), summing to 76 s.", "BoltzTraP2, band interpolation and Boltzmann transport (22 atoms, 11 bands, 157 irreducible k-points): 6 s on 4 vCPUs (AMD EPYC).", "BoltzTraP2, band interpolation and search for valleys (22 atoms, 11 bands, 157 irreducible k-points): 3 s on 4 vCPUs (AMD EPYC).", "Together these used 21 vCPU-minutes."]}}